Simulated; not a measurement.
{"formula": "KCa2PuBr8", "space_group": "P2/m", "property": "relaxed structure and formation energy", "method": {"name": "r²SCAN+rVV10", "program": "dft", "known_error": "On compounds of Pa to Cm in our tests, with or without rVV10, it missed over 50 measured formation enthalpies by 0.07 to 0.08 eV per atom and 147 volumes by 2.2% on average."}, "notes": ["A learned potential took the relaxation's first steps, and DFT finished it. No distortion of lower symmetry was looked for, except any that an order of spins or orbitals brings, so the crystal may be unstable against one.", "The values with spin–orbit coupling rest on a further run, with no atom moved and the spins started along c. All the others leave it out. With Pa to Cm we haven't tested the coupling's effect on the formation energy against measurement, and it can differ much between functionals and between programs.", "The hull is built from a list of measured and predicted phases of these elements, in the same method. Most of those were relaxed by a learned potential and then loosely by DFT, which in a few left the potential's cell as it was.", "In our tests the cohesive energies of Th to Cm missed by up to 1 eV per atom.", "The density takes Pu's mass number as 244.", "A label such as Br1 counts that element's sites, in the structure's order.", "The formation energy is relative to bcc K, fcc Ca, distorted δ-Pu (not its usual form, antiferromagnetic in r²SCAN+rVV10, unlike the real metal) and solid Br₂.", "Our list of phases has no other structure of this formula, so none was compared.", "A partly filled 5f shell has several states in r²SCAN, and a calculation can end in one that is up to 0.1 eV per atom above the lowest, with another gap and another ranking of the magnetic orders.", "The moments on plutonium are the spins alone, without the orbital moment, which opposes the spin and is usually as large or larger. The real moments on plutonium, and their order, may be quite different, or they may vanish. With five 5f electrons plutonium's real moment is about 1 μB at most, and with six it is zero, so a larger spin here doesn't mean a larger real moment.", "Plutonium has no stable isotope, so this crystal is radioactive.", "With spin–orbit coupling a gap in r²SCAN+rVV10 is usually too narrow, so it needn't be nearer the real one than the gap without.", "r²SCAN+rVV10 can choose the wrong magnetic order, or give one to a crystal that really has none."], "caution": "Some of these results are doubtful; see the notes after them.", "values": {"formation_energy_eV_per_atom": -2.082, "energy_above_hull_meV_per_atom": 60, "cohesive_energy_eV_per_atom": 3.82, "band_gap_eV": 1.1, "gap_is_direct": true, "least_direct_gap_eV": 1.1, "density_g_per_cm3": 4.05, "volume_Å3_per_atom": 34.29, "magnetic_order": "ferromagnetic", "kind_of_order_is_decided_in_this_method": false, "net_moment_μB_per_formula_unit": 5.0, "formation_energy_with_spin_orbit_eV_per_atom": -2.073, "band_gap_with_spin_orbit_eV": 0.92, "dimensions_of_bonding": 3, "is_polar": false, "nearest_neighbours_Å": {"Ca–Br": 2.84, "Pu–Br": 2.86, "K–Br": 3.1}, "neighbours": {"K": "6 Br (2 at 3.10 and 4 at 3.15 Å) [KBr₆ octahedron, angles 79 to 101°]", "Ca": "6 Br (2 at 2.84, 2 at 2.89 and 2 at 3.01 Å) [CaBr₆ octahedron, angles 80 to 100°]", "Pu": "6 Br (4 at 2.86 and 2 at 2.93 Å) [PuBr₆ octahedron]", "Br1": "2 Ca at 2.84 Å and 1 K at 3.10 Å", "Br2": "1 Pu at 2.93 Å and 2 Ca at 3.01 Å", "Br3": "1 Pu at 2.86 Å, 1 Ca at 2.89 Å and 1 K at 3.15 Å"}, "lowest_mixture_of_other_formulas": [{"formula": "CaBr2", "space_group": "R-3m", "share_of_atoms": 0.5, "formation_energy_eV_per_atom": -2.298, "structure_is_from": "Alexandria"}, {"formula": "K2PuBr5", "space_group": "Pnma", "share_of_atoms": 0.333, "formation_energy_eV_per_atom": -2.012, "structure_is_by_analogy": true}, {"formula": "PuBr3", "space_group": "C2/m", "share_of_atoms": 0.167, "formation_energy_eV_per_atom": -1.936, "structure_is_from": "the Materials Project"}], "energy_above_that_mixture_meV_per_atom": 60}, "structure": {"cell": {"a": 6.618, "b": 8.932, "c": 6.961, "beta": 90.26}, "sites": [["K", "1a", 0, 0, 0], ["Ca", "2l", 0.5, 0.2434, 0.5], ["Pu", "1b", 0, 0.5, 0], ["Br", "2m", 0.2624, 0, 0.6325], ["Br", "2n", 0.2558, 0.5, 0.6574], ["Br", "4o", 0.2551, 0.2723, 0.1573]], "relaxed_in": "r²SCAN+rVV10", "before_relaxation": {"source": "a calculated one from the Alexandria database", "space_group": "P2/m", "cell": {"a": 6.86, "b": 9.021, "c": 7.073, "beta": 90.25}, "sites": [["K", "1a", 0, 0, 0], ["Ca", "2l", 0.5, 0.2452, 0.5], ["Pu", "1b", 0, 0.5, 0], ["Br", "2m", 0.2751, 0, 0.638], ["Br", "2n", 0.2663, 0.5, 0.6698], ["Br", "4o", 0.2459, 0.279, 0.1668]]}}, "notes_on_the_results": {"notes": ["The lowest orders that were compared lie within 1 meV per magnetic atom of each other, so in this method the crystal would order only below about 10 K, if at all, unless other pairs of spins couple more strongly.", "Through its 6 Br, Ca shares edges with 2 Ca, and corners with 4 Pu. Through its 6 Br, Pu shares corners with 8 Ca. That count leaves out K.", "The CaBr₂ in the mixture lies 7 meV per atom below a measured form, which is in space group Pnnm (COD 4031227).", "The magnetic order is undecided, since the lowest states are too close to rank with confidence.", "The band gap is direct, at the zone-boundary point k = (0.5, 0.5, 0). Both edges of the gap belong to the majority spin. The valence bands are as high at the zone-boundary point k = (0, 0.5, 0), to within 0.01 eV. r²SCAN puts the filled 5f levels of plutonium too high and the empty ones too low, so the real gap may be much wider than r²SCAN's, as it was by 1.5 to 2 eV in our tests of three dioxides. Here k is in the reciprocal axes of the conventional cell."]}, "run_times": {"relaxation_and_ground_state": ["The learned potential PET-OMat, first guess at the structure, which DFT may not use (12 atoms): 11 s on 4 vCPUs (Intel Xeon).", "r²SCAN+rVV10 single point, 3 runs (12 atoms, spin-polarised): from 30 s (16 k-points, light settings) to 2.0 min (24 k-points) on 4 vCPUs (Intel Xeon), summing to 3.1 min.", "r²SCAN+rVV10 single point, 10 runs (spin-polarised): from 13 s (24 atoms, 8 k-points, light settings) to 85 s (12 atoms, 120 k-points) on 16 vCPUs, summing to 5.7 min.", "r²SCAN+rVV10 relaxation (12 atoms, 24 k-points, spin-polarised, 11 steps): 3.8 min on 16 vCPUs (Intel Xeon).", "r²SCAN+rVV10 single point with band energies, 3 runs (12 atoms, spin-polarised): from 23 s (16 k-points, bands at 15 k-points) to 92 s (120 k-points, bands at 70 k-points) on 16 vCPUs (Intel Xeon), summing to 3.0 min.", "r²SCAN+rVV10+SOC single point with band energies, 2 runs (12 atoms, 16 k-points): 2.4 min (bands at 15 k-points) and 9.5 min (with a search for the band edges over many further k-points) on 16 vCPUs (Intel Xeon).", "Together these used 6.7 vCPU-hours."]}}